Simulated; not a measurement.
{"formula": "Au4BiSb", "space_group": "Amm2", "property": "Bader charges", "method": {"name": "r²SCAN, with Bader's analysis of the density", "program": "our DFT code", "known_error": "In our tests on over 100 crystals, our DFT code's and VASP's mean charges of an element differed by 0.01 e in the median, and by about 0.3 e at most, in perchlorates, where our DFT code's match a calculation with all the electrons."}, "notes": ["A Bader charge is not an oxidation state: in a salt it's usually smaller, and in an alloy it also counts how the atoms share the space.", "Our own script averages the atoms' charges, and gives any maximum of the density on a bond between two like atoms of a non-metal or metalloid to those atoms.", "Electrons between the atoms, as in an electride, count as an atom's unless the density has a maximum there.", "The values leave out spin–orbit coupling."], "values": {"mean_charges_e": {"Au": -0.35, "Bi": 0.72, "Sb": 0.66}, "mean_basin_volumes_Å3": {"Au": 23.4, "Bi": 24.0, "Sb": 20.9}}, "structure": {"cell": {"a": 6.862, "b": 7.24, "c": 5.572}, "sites": [["Au", "8f", 0.2672, 0.1958, 0], ["Bi", "2a", 0, 0, 0.3305], ["Sb", "2b", 0.5, 0, 0.662]], "relaxed_in": "r²SCAN", "starting_structure": "a calculated one from the Alexandria database"}, "ground_state": {"method": "r²SCAN", "program": "our DFT code", "energy_above_hull_meV_per_atom": 92, "magnetic_order": "none"}, "run_times": {"this_property": ["Our DFT code, r²SCAN single point with Bader charges (6 atoms, 648 k-points): 58 s on 4 vCPUs (Intel Xeon)."]}}